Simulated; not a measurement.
{"property": "formation energy and charge levels of a defect in a 2D semiconductor or insulator", "host": "monolayer SnS₂ (1T)", "formula": "SnS2", "defect": "Si on a site of Sn beside O on a site of S", "symbol": "Si_Sn–O_S", "series": ["Atoms on a site of Sn, beside O on a site of S, in monolayer SnS₂, with what is put in changing", "Monolayers with Si on the site of a cation beside O on the site of an anion, with the host changing"], "method": "Plane-wave PAW DFT in our DFT code, on a free-standing monolayer that repeats only in its plane, with no symmetry and no vibrations. r²SCAN+rVV10 made 75 rough relaxations in a cell of 36 sites at one k-point, from different sites, remade bonds, random moves and net spins, and from the lowest neutral shapes among 120 relaxations in a learned potential. The search had no starts from the learned potential PET-MAD. In 3,051 other cases its starts gave a neutral form over 0.1 eV (4% of a typical gap) below the other first starts' in 1.0%, and such a form of another defect in 2.4%. That test covered only neutral states. r²SCAN+rVV10 relaxed the lowest few at each charge in the main cell of 108 sites at Γ, and HSE06, which has no dispersion here, relaxed the lowest few of those, and each charge's shape at the next. r²SCAN+rVV10 also tried HSE06's lowest. rev-vdW-DF2 relaxed only r²SCAN+rVV10's lowest, or failing that HSE06's. Each of these three functionals has its own lattice, which is held. Forces were brought under 0.025 eV/Å. The charges from −2 to +2 were tried. The screened hybrid is a single point on HSE06's structure. It is r²SCAN with a share of exact exchange that follows the sheet's calculated screening, from 13% at short range to 100% at long range. Spin–orbit coupling is only in the values that name it, which are single points with any moment along the normal. Each listed charge's lowest state in the main cell was tested by our DFT code's search for lower electronic states. A charged cell is corrected to a lone defect by our own form of the dielectric-slab correction (after Komsa and others, Phys. Rev. X 4, 031044), with r²SCAN+rVV10's static polarisabilities and the far atoms' potentials.", "lab_check_and_known_error": "This kind missed its lab check for levels, sites and ionisation energies, and passed it for the type of doping. The levels were measured by tunnelling in Mo and W dichalcogenides on substrates, while these sheets are free, and are themselves uncertain by 0.1 to 0.35 eV. With spin–orbit shifts added, HSE06's one-electron levels missed 21 measured depths by 0.30 eV on average (14% of the gap, against a mark of 10%), mostly by being shallower, and ordered 87% of clearly different pairs rightly. Its charge transition levels missed 12 by 0.29 eV (15%), the screened hybrid's by 0.27 (14%), and both ordered only 55% rightly. HSE06 had the measured type of doping in 24 of 26 cases, and the site, shape or spin in 10 of 14, some of them measured on thicker crystals, and two hosts' ionisation energies missed by 3% on average. Before doubtful measurements were set aside those were 25 of 29, 10 of 15 and, for three hosts, 6%. No formation energy was checked against a measurement. In r²SCAN+rVV10, and mostly in Mo and W dichalcogenides, a cell about twice as large moved formation energies and levels by 0.02 eV on average (under 1% of the mean energy or gap), though a shallow carrier's can move by 0.2. In that functional VASP repeated 49 formation energies to 0.02 eV on average (0.7% of their mean size), and 99 levels to under 0.01 eV (0.3% of the gap). In 59 cases from across this kind, a search with three times the starts found an HSE06 state that was over 0.1 eV lower (4% of a typical gap) at 10 of 195 charges, by up to 0.85 eV, though at none in a Mo or W dichalcogenide.", "definitions": "A defect counts as named while its guests stay near their sites and no other atom leaves its own by most of a bond. Other defects of the same atoms, such as swaps, weren't searched in full. Charge transition levels are thermodynamic, between the lowest shapes and spins found at each charge, and include the weakly screened energy of charging a sheet in vacuum. Of the band gaps, only the screened hybrid's and G₀W₀'s have that energy too, so a level just beyond another method's edge (a negative depth) can be inside a free sheet's gap. The screened hybrid's depths can be a few tenths of an eV too large, as its gap is mostly wider than G₀W₀'s and lacks spin–orbit coupling. A substrate or a dielectric would narrow the gap, and make donors and acceptors shallower. A carrier spreads over the cell if its mean weight on the outer half of the atoms is over 60% of that on all. A charge that is only such a carrier isn't counted, and a method that doesn't hold a charge has no value for its levels. A defect that is positive at mid-gap acts as a donor, and one that is negative as an acceptor, while a neutral one may still be a deep trap. There two charges are given where a level lies within 0.1 eV, and a neutral defect's spread carrier counts as given up. The screening length is 2π times the in-plane polarisability. One-electron levels are Kohn–Sham eigenvalues above that method's valence band, aligned by the far atoms with no charge correction. They're among the ten bands on either side of the last filled one, less those that spread over the cell. Without spin or spin–orbit coupling each holds two electrons. HSE06's solid reservoirs have r²SCAN+rVV10's cells, which are scaled to its own minimum unless they hold layers, chains or molecules. In a limit that is rich in one of the host's elements, the monolayer sets the other's, and no further compound is considered. A method in which the monolayer is unstable against its elements has no such limits. Heights count from the bent sheet, and nearest atoms are in Å from the defect's middle, with z along the normal. Moments are Hirshfeld's. A small v is a vacancy.", "notes": ["At the charge -1, HSE06 didn't hold a further electron at the defect.", "At the charge -2, r²SCAN+rVV10 didn't hold a further electron at the defect.", "The charge +3 wasn't tried, and may be stable too."], "host_values": {"lattice_constants_Å": {"HSE06": [3.66], "r²SCAN+rVV10": [3.655], "rev-vdW-DF2": [3.683]}, "bonds_in_HSE06_Å": {"Sn–S": [2.56]}, "band_gap_eV": {"HSE06": 2.52, "screened hybrid": 3.58, "r²SCAN+rVV10": 1.95, "rev-vdW-DF2": 1.48, "r²SCAN+rVV10 with spin–orbit coupling": 1.96, "G₀W₀ from r²SCAN, on HSE06's structure": 3.38}, "valence_band_from_the_vacuum_eV": {"HSE06": -7.44, "screened hybrid": -8.03, "r²SCAN+rVV10": -7.11, "rev-vdW-DF2": -6.95, "r²SCAN+rVV10 with spin–orbit coupling": -7.11}, "static_screening_length_in_r²SCAN+rVV10_Å": 46.2, "carriers_trapped_by_the_perfect_sheet": {"about": "In the same cells and methods, the sheet with no defect was searched for a pair of holes or of electrons that traps itself, from joined atoms and broken bonds, and in HSE06 for a single carrier, from a few distortions. A positive depth means that they are lower trapped than in the band, and a negative one that the state is metastable. No barrier to trapping was calculated, and none of this was checked against a measurement.", "states": [{"carriers": "two holes", "structure_in_HSE06": "Of the host's atoms, these have drawn together: S–S from 3.66 to 2.11 Å. Of the host's atoms, these have drawn apart: S–Sn from 2.56 to 3.73 Å and S–Sn from 2.56 to 3.74 Å. The sheet bends by 0.2 Å across the cell.", "transition": "(+2/0)", "above_the_valence_band_eV": {"HSE06": 0.08, "screened hybrid": 0.51, "r²SCAN+rVV10": -0.37}}]}, "formation_energy_eV_per_formula_unit": {"HSE06": -1.36, "r²SCAN+rVV10": -1.38, "rev-vdW-DF2": -1.11}}, "formation_energy_when_neutral_eV": {"from diamond-structure Si, O₂ gas, α-Sn and α-S": {"HSE06": -1.48, "r²SCAN+rVV10": -1.61, "rev-vdW-DF2": -1.74}, "on the two limits": "They are lower bounds, since a guest's own compounds with the host's elements may form first, which can raise them by several eV.", "Sn-rich, with Si from diamond-structure Si and O from O₂ gas": {"HSE06": -2.16, "r²SCAN+rVV10": -2.3, "rev-vdW-DF2": -2.3}, "S-rich, with Si from diamond-structure Si and O from O₂ gas": {"HSE06": -2.84, "r²SCAN+rVV10": -2.99, "rev-vdW-DF2": -2.85}}, "energy_to_part_it_into_its_two_neutral_defects_eV": {"HSE06": 0.15, "r²SCAN+rVV10": 0.14, "rev-vdW-DF2": 0.16}, "charge_with_the_Fermi_level_at_mid_gap": {"HSE06": "0", "screened hybrid": "0", "r²SCAN+rVV10": "0", "rev-vdW-DF2": "0"}, "charges_stable_within_the_gap": {"HSE06": [2, 0], "screened hybrid": [2, 0]}, "charge_transition_levels": [{"transition": "(+2/+1)", "caution": "Some of these results are doubtful; see the notes after them.", "from_the_vacuum_eV": {"HSE06": -6.65, "screened hybrid": -6.84, "r²SCAN+rVV10": -6.9, "rev-vdW-DF2": -6.79, "r²SCAN+rVV10 with spin–orbit coupling": -6.89}, "above_the_valence_band_eV": {"HSE06": 0.8, "screened hybrid": 1.18, "r²SCAN+rVV10": 0.22, "rev-vdW-DF2": 0.16, "r²SCAN+rVV10 with spin–orbit coupling": 0.22}, "below_the_conduction_band_eV": {"HSE06": 1.73, "screened hybrid": 2.4, "r²SCAN+rVV10": 1.74, "rev-vdW-DF2": 1.33, "r²SCAN+rVV10 with spin–orbit coupling": 1.74}, "notes_on_the_results": {"caution": ["At the charge +2 the same atoms were 0.6 eV lower as another defect, in r²SCAN+rVV10's rough search, which isn't counted. In HSE06 the charge +1 is never the lowest (negative U)."]}}, {"transition": "(+1/0)", "from_the_vacuum_eV": {"HSE06": -7.08, "screened hybrid": -7.15, "r²SCAN+rVV10": -7.19, "rev-vdW-DF2": -7.13, "r²SCAN+rVV10 with spin–orbit coupling": -7.19}, "above_the_valence_band_eV": {"HSE06": 0.36, "screened hybrid": 0.88, "r²SCAN+rVV10": -0.08, "rev-vdW-DF2": -0.18, "r²SCAN+rVV10 with spin–orbit coupling": -0.08}, "below_the_conduction_band_eV": {"HSE06": 2.16, "screened hybrid": 2.71, "r²SCAN+rVV10": 2.03, "rev-vdW-DF2": 1.67, "r²SCAN+rVV10 with spin–orbit coupling": 2.03}, "notes_on_the_results": {"caution": ["In HSE06 the charge +1 is never the lowest (negative U)."]}}, {"transition": "(+2/0)", "caution": "Some of these results are doubtful; see the notes after them.", "from_the_vacuum_eV": {"HSE06": -6.86, "screened hybrid": -6.99, "r²SCAN+rVV10": -7.04, "rev-vdW-DF2": -6.96, "r²SCAN+rVV10 with spin–orbit coupling": -7.04}, "above_the_valence_band_eV": {"HSE06": 0.58, "screened hybrid": 1.03, "r²SCAN+rVV10": 0.07, "rev-vdW-DF2": -0.01, "r²SCAN+rVV10 with spin–orbit coupling": 0.07}, "below_the_conduction_band_eV": {"HSE06": 1.94, "screened hybrid": 2.55, "r²SCAN+rVV10": 1.88, "rev-vdW-DF2": 1.5, "r²SCAN+rVV10 with spin–orbit coupling": 1.88}, "notes_on_the_results": {"caution": ["At the charge +2 the same atoms were 0.6 eV lower as another defect, in r²SCAN+rVV10's rough search, which isn't counted."]}}], "agreement_of_the_methods": "HSE06, r²SCAN+rVV10 and rev-vdW-DF2 agree on the sign of the formation energy from the elements, and span 0.26 eV, or 15% of the largest. HSE06, screened hybrid, r²SCAN+rVV10 and rev-vdW-DF2 agree on its charge at mid-gap. From the vacuum, the 4 functionals' (+2/+1) levels span 0.25 eV, or 10% of HSE06's gap. From the vacuum, the 4 functionals' (+1/0) levels span 0.11 eV, or 4% of HSE06's gap. From the vacuum, the 4 functionals' (+2/0) levels span 0.18 eV, or 7% of HSE06's gap.", "states": [{"charge": 2, "method": "HSE06", "net_spin_μB": 0, "structure": "One S lies 0.68 Å along the normal and 1.09 Å sideways from a site of Sn, with 1 S at 2.09 Å and 1 Si at 2.14 Å. From it, that site's other neighbours are 3 S at 3.21, 3.39 and 3.66 Å. One Si lies 0.43 Å along the normal and 0.99 Å sideways from a site of Sn, with 1 O at 1.64 Å, 3 S at 2.10 and 2.15 (×2) Å and 1 Sn at 2.96 Å. One O lies 0.86 Å inwards and 0.29 Å sideways from a site of S, with 1 Si at 1.64 Å and 2 Sn at 2.17 and 2.34 Å. A site of S is empty, and around it Sn–Sn is 4.08 Å, against 3.66 Å in the perfect sheet. The sheet bends by 0.5 Å across the cell. The Si and the O are 1.64 Å apart.", "Bader_charges_e": ["S -0.69", "Si +2.87", "O -1.51"], "one_electron_levels_in_the_gap_eV": {"HSE06": ["0.30: filled, 93% on S, 6% on Sn"], "r²SCAN+rVV10 with spin–orbit coupling": ["0.36 (×2): filled", "1.77 (×2): empty"]}, "charge_correction_eV": 2.38, "nearest_atoms": ["S -0.05 -1.09 0.69", "Si 0.55 0.59 -0.49", "O 0.56 1.93 0.45", "S 0.62 -2.27 -0.90", "S 2.43 0.59 -1.43", "S -1.05 0.84 -1.91", "Sn -1.11 3.04 -0.38", "Sn 2.58 2.88 -0.25", "Sn -2.93 -0.27 -0.45", "Sn -1.10 -3.91 -0.14", "S 0.79 4.00 -1.73", "S 2.87 -1.55 1.94", "S -2.72 1.70 1.09", "S 4.21 1.83 1.44", "S -1.06 4.91 1.25", "S -4.55 -1.34 1.22", "S 2.50 4.86 1.29", "S -2.75 -2.52 -1.53", "S 0.61 -4.63 1.60", "S -2.89 -4.58 1.40", "Sn 2.71 -3.54 0.55", "Sn 4.48 -0.49 0.45"], "next_states_found": [{"higher_by_eV": {"HSE06": 0.06}, "net_spin_μB": 0, "structure": "One S lies 0.33 Å outwards and 1.15 Å sideways from a site of S, with 1 S at 2.09 Å and 2 Sn at 2.52 and 2.73 Å. One Si lies 0.40 Å along the normal and 0.27 Å sideways from a site of Sn, with 1 O at 1.60 Å and 3 S at 2.16 and 2.21 (×2) Å. From it, that site's other neighbours are 1 S at 3.26 Å. One O lies 0.27 Å from the sheet's middle plane, with 1 Si at 1.60 Å and 1 Sn at 2.16 Å. A site of S is empty, and around it Sn–Sn is 3.95 Å, against 3.66 Å in the perfect sheet. Of the host's atoms, these have drawn apart: S–Sn from 2.56 to 3.49 Å. The sheet bends by 0.3 Å across the cell. The Si and the O are 1.61 Å apart."}]}, {"charge": 1, "method": "HSE06", "net_spin_μB": 1, "structure": "One Si lies 0.27 Å along the normal and 0.87 Å sideways from a site of Sn, with 1 O at 1.66 Å and 3 S at 2.15 (×2) and 2.16 Å. From it, that site's other neighbours are 2 S at 3.07 and 3.64 Å. One O lies 0.82 Å inwards and 0.24 Å sideways from a site of S, with 1 Si at 1.66 Å and 2 Sn at 2.19 and 2.29 Å. Around a taken site of Sn, S–S has closed from 3.59 to 2.92 Å. The two sites are 2.56 Å apart. Of the host's atoms, these have drawn apart: S–Sn from 2.56 to 3.04 Å. The sheet bends by 0.3 Å across the cell. The Si and the O are 1.66 Å apart.", "largest_moments_μB": ["S 0.58", "S 0.36"], "Bader_charges_e": ["Si +2.83", "O -1.50"], "one_electron_levels_in_the_gap_eV": {"HSE06": ["0.26: up, filled, 93% on S, 6% on Sn", "0.29: down, filled, 93% on S, 6% on Sn", "1.83: down, empty, 93% on S, 5% on Sn"], "r²SCAN+rVV10 with spin–orbit coupling": ["0.35 (×2): filled", "0.98: empty"]}, "charge_correction_eV": 0.59, "nearest_atoms": ["Si -0.04 -0.71 -0.34", "O 0.04 0.71 0.51", "S -1.00 -2.18 0.90", "S 1.84 -0.64 -1.35", "S -1.57 -0.32 -1.82", "Sn -1.64 1.84 -0.33", "Sn 2.00 1.66 -0.21", "S 0.24 -3.61 -1.33", "S 2.18 -2.69 1.75", "S 0.25 2.82 -1.69", "Sn -3.33 -1.47 -0.26", "S -3.28 0.62 1.18", "S 3.68 0.64 1.44", "S -1.58 3.75 1.27", "S 1.97 3.69 1.31", "Sn 2.09 -4.65 0.28", "Sn 3.88 -1.64 0.35", "Sn -1.56 -4.93 -0.29"], "next_states_found": [{"higher_by_eV": {"HSE06": 0.15}, "net_spin_μB": 1, "structure": "One Si lies 0.07 Å along the normal and 0.50 Å sideways from a site of Sn, with 1 O at 1.68 Å and 4 S at 2.26, 2.29, 2.35 and 2.40 Å. From it, that site's other neighbours are 1 S at 2.85 Å. One O lies 0.67 Å inwards and 0.11 Å sideways from a site of S, with 1 Si at 1.68 Å and 2 Sn at 2.25 and 2.31 Å. Around a taken site of Sn, S–S has closed from 3.59 to 3.02 Å and S–S has closed from 3.66 to 3.08 Å. The two sites are 2.56 Å apart. The sheet bends by 0.2 Å across the cell. The Si and the O are 1.68 Å apart."}, {"higher_by_eV": {"HSE06": 0.32}, "net_spin_μB": 1, "structure": "One S lies 0.58 Å along the normal and 1.04 Å sideways from a site of Sn, with 1 S at 2.08 Å and 1 Si at 2.15 Å. From it, that site's other neighbours are 3 S at 3.15, 3.43 and 3.63 Å. One Si lies 0.48 Å along the normal and 1.00 Å sideways from a site of Sn, with 1 O at 1.64 Å, 3 S at 2.11 (×2) and 2.15 Å and 1 Sn at 2.97 Å. One O lies 0.87 Å inwards and 0.21 Å sideways from a site of S, with 1 Si at 1.64 Å and 2 Sn at 2.25 Å. A site of S is empty, and around it Sn–Sn is 4.01 Å, against 3.66 Å in the perfect sheet. The sheet bends by 0.4 Å across the cell. The Si and the O are 1.64 Å apart."}]}, {"charge": 0, "method": "HSE06", "net_spin_μB": 0, "structure": "One Si lies 0.23 Å sideways from a site of Sn, with 1 O at 1.75 Å and 5 S at 2.36 (×2), 2.38 (×2) and 2.49 Å. One O lies 0.78 Å inwards and 0.28 Å sideways from a site of S, with 1 Si at 1.75 Å and 2 Sn at 2.26 Å. The two sites are 2.56 Å apart. The Si and the O are 1.75 Å apart.", "Bader_charges_e": ["Si +2.59", "O -1.46"], "one_electron_levels_in_the_gap_eV": {"HSE06": ["0.08: filled, 92% on S, 8% on Sn"], "r²SCAN+rVV10 with spin–orbit coupling": ["0.08 (×2): filled"]}, "nearest_atoms": ["Si 0.00 -0.80 -0.14", "O 0.00 0.80 0.57", "S -1.62 -1.85 1.27", "S 1.62 -1.85 1.27", "Sn 1.76 2.00 -0.19", "Sn -1.76 2.01 -0.19", "S 1.72 -0.09 -1.59", "S -1.72 -0.09 -1.58", "S 0.00 -2.91 -1.46", "S 0.00 3.17 -1.57", "S 1.77 4.09 1.35", "S -1.77 4.09 1.35", "Sn 1.77 -4.08 -0.06", "Sn -1.77 -4.08 -0.06", "S 3.55 1.07 1.34", "S -3.55 1.07 1.34", "Sn -3.60 -1.03 -0.09", "Sn 3.60 -1.03 -0.09"], "next_states_found": [{"higher_by_eV": {"HSE06": 0.17}, "net_spin_μB": 0, "structure": "One Si lies 0.09 Å along the normal and 0.78 Å sideways from a site of Sn, with 1 O at 1.67 Å and 3 S at 2.17 (×2) and 2.18 Å. From it, that site's other neighbours are 2 S at 3.36 and 3.41 Å. One O lies 0.74 Å inwards and 0.22 Å sideways from a site of S, with 1 Si at 1.67 Å and 2 Sn at 2.19 and 2.30 Å. The two sites are 2.57 Å apart. The sheet bends by 0.2 Å across the cell. The Si and the O are 1.67 Å apart."}]}], "lowest_neutral_shapes_of_the_search": [{"method": "r²SCAN+rVV10, roughly, in the small cell", "above_the_lowest_eV": 0.0, "net_spin_μB": 0, "structure": "One Si lies 0.23 Å sideways from a site of Sn, with 1 O at 1.75 Å and 5 S at 2.36 (×2), 2.41 (×2) and 2.54 Å. One O lies 0.77 Å inwards and 0.28 Å sideways from a site of S, with 1 Si at 1.75 Å and 2 Sn at 2.27 Å. The two sites are 2.57 Å apart. The Si and the O are 1.75 Å apart."}, {"method": "r²SCAN+rVV10, roughly, in the small cell", "above_the_lowest_eV": 0.21, "net_spin_μB": 0, "structure": "One Si lies 0.08 Å along the normal and 0.70 Å sideways from a site of Sn, with 1 O at 1.67 Å and 3 S at 2.19 (×2) and 2.20 Å. From it, that site's other neighbours are 2 S at 3.25 and 3.35 Å. One O lies 0.74 Å inwards and 0.19 Å sideways from a site of S, with 1 Si at 1.67 Å and 2 Sn at 2.20 and 2.34 Å. The two sites are 2.57 Å apart. The Si and the O are 1.68 Å apart."}], "run_times": ["r²SCAN+rVV10 single point in our DFT code (36 atoms): 12 s on 4 vCPUs (AMD EPYC).", "r²SCAN+rVV10 rough relaxations of the search, up to eight in turn, in our DFT code, 16 runs (36 atoms): 64 to 1,075 s each on 4 vCPUs (AMD EPYC 9755).", "relaxations with a learned potential, and not DFT (36 atoms): 5 s on one shared H100.", "r²SCAN+rVV10 single point in our DFT code, 5 runs (108 atoms): 35 to 235 s each on 16 vCPUs (AMD EPYC, AMD EPYC 9755).", "r²SCAN+rVV10 relaxation in our DFT code, 14 runs (108 atoms): 202 to 425 s each on 16 vCPUs (AMD EPYC 9755, Intel Xeon 6975P-C).", "HSE06 single point in our DFT code (108 atoms): 15 s on one H200.", "HSE06 relaxation in our DFT code, 11 runs (108 atoms): 15 to 31 s each on one H100.", "HSE06 search for a lower electronic state in our DFT code, 4 runs (108 atoms): 41 to 50 s each on one H100.", "r²SCAN+rVV10 search for a lower electronic state in our DFT code, 5 runs (108 atoms): 256 to 451 s each on 16 vCPUs (AMD EPYC 9755).", "screened hybrid single point in our DFT code (108 atoms): 28 s on one H200.", "screened hybrid single point with a search for a lower electronic state in our DFT code, 3 runs (108 atoms): 47 to 116 s each on one H100.", "rev-vdW-DF2 single point in our DFT code (108 atoms): 37 s on 16 vCPUs (AMD EPYC).", "rev-vdW-DF2 relaxation with a search for a lower electronic state in our DFT code, 3 runs (108 atoms): 183 to 409 s each on 16 vCPUs (AMD EPYC 9755).", "r²SCAN+rVV10 spin–orbit single point in our DFT code (108 atoms): 14 s on one H200.", "r²SCAN+rVV10 spin–orbit single point with a search for a lower electronic state in our DFT code, 3 runs (108 atoms): 13 to 30 s each on one H100."]}